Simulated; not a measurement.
{"material": "amorphous Si₆₆C₂₆H₈ at 2.214 g/cm³", "family": "covalent amorphous films", "design": {"base": "Si", "second": "C", "second_percent": 26, "third": "H", "third_percent": 8, "fourth": null, "fourth_percent": 0, "packing": 92}, "nominal_atomic_percent": {"C": 26.0, "H": 8.0, "Si": 66.0}, "method": "One cell of this glass, which learned potentials quenched from the melt and DFT then relaxed. One cell's values scatter about the glass's. Springs hindered gas molecules from forming while it was hot, and where there is Si they also hinder any O from bonding to C or H. The density is an input. So fast a quench leaves far more dangling bonds than a real film has, and the composition may really crystallise or unmix. VASP then calculated the cells in r²SCAN+rVV10 at one k-point, without spin. A cell counts as relaxed if no force is over 0.15 eV/Å. A learned potential proposes how the ions follow a strain or a field, and directions in which it slides are pinned. That can leave one cell's modulus a fifth too high. The moduli are Voigt's averages, an upper bound. Neighbours are counted within 0.4 Å of the sum of their covalent radii but not across four-membered rings, and their means are over the atoms other than hydrogen. The mean bond length averages each kind of bond's median, and leaves out bonds to hydrogen. The formation energy is from the elements' crystals and molecules, whose runs had their own cutoff and k-meshes, with no correction. The electrons' responses are plain r²SCAN's. The spectrum is of independent electrons on a finer mesh, with the empty bands raised by HSE06's shift. The index is at 633 nm, from ε∞ in a finite field, with that spectrum's dispersion. A defect's absorption can pull a cell's index below √ε∞.", "check_against_measurements": {"summary": "Against measurements on deposited films, at their measured densities, this method's mean error, and its root-mean-square error in a change, were: Young's modulus 15% high and 31% (9 cases, and 4 with no value); index 31% high and 76% (10 cases, and 7 with no value); dielectric constant κ 4% low and 23% (13 cases, and 1 with no value). Over amorphous materials of all sorts, they were 1% high and 2% for 50 bond lengths, and 1% high and 13% for 53 coordination numbers. The index did no better than predicting no change. No formation energy or thermal conductivity was compared.", "properties": {"Young's modulus": {"bar": "missed, with an error in a change of 31%, against a bar of 22% and 143% for predicting no change", "least_change_taken_as_resolved": "37%"}, "dielectric constant κ": {"bar": "missed, with an error in a change of 23%, against a bar of 15% and 40% for predicting no change", "least_change_taken_as_resolved": "27%"}, "mean bond length": {"bar": "missed, with an error in a change of 2.7% among films, against a bar of 2% and 22% for predicting no change", "least_change_taken_as_resolved": "4%"}, "mean coordination number": {"bar": "missed, with an error in a change of 13% (15% among films), against a bar of 10% and 69% for predicting no change", "least_change_taken_as_resolved": "17%"}}, "failed": {"refractive index": "an error in a change of 76%, against a bar of 3.5% and 18% for predicting no change"}}, "atoms_in_the_cell": {"C": 27, "H": 8, "Si": 69}, "density_g_per_cm3": 2.214, "youngs_modulus_gpa": 121.218, "mean_coordination": 3.917, "mean_bond_length_angstrom": 2.121, "formation_energy_ev_per_atom": 0.283, "pressure_gpa": -5.094, "bulk_modulus_gpa": 61.083, "shear_modulus_gpa": 51.836, "failures": [], "structure_from_the_learned_potential": {"cubic_cell_side_angstrom": 11.941, "positions_angstrom": {"C": [[0.02, 2.841, 8.19], [6.869, 2.934, 2.095], [9.466, 3.401, 0.134], [6.42, 5.838, 10.04], [7.326, 5.737, 0.941], [5.267, 8.84, 9.611], [4.568, 7.005, 0.151], [11.714, 5.468, 7.477], [9.127, 4.196, 9.026], [9.069, 5.068, 5.944], [9.22, 2.066, 6.822], [6.088, 8.202, 2.528], [8.074, 7.513, 8.657], [9.109, 7.383, 2.247], [4.761, 0.93, 0.684], [4.572, 9.653, 0.598], [7.465, 8.48, 11.634], [9.709, 6.389, 11.023], [4.823, 3.979, 0.551], [11.763, 5.73, 1.222], [11.516, 6.301, 4.356], [0.002, 4.285, 10.491], [11.549, 0.05, 7.045], [9.548, 1.137, 9.434], [9.486, 4.502, 2.895], [7.129, 5.919, 4.146], [6.886, 2.097, 10.651]], "H": [[11.639, 9.168, 1.051], [7.097, 3.765, 7.266], [1.423, 10.464, 1.996], [0.509, 0.484, 6.587], [9.208, 1.28, 1.807], [4.452, 6.72, 4.055], [1.628, 8.075, 3.876], [2.672, 8.63, 10.576]], "Si": [[9.659, 11.604, 10.682], [3.821, 0.657, 2.375], [4.211, 8.889, 2.402], [0.305, 10.686, 8.232], [7.629, 10.434, 11.416], [5.213, 3.898, 2.445], [6.88, 7.625, 7.18], [8.314, 0.761, 7.986], [2.885, 1.276, 0.319], [7.279, 6.737, 2.544], [7.345, 2.359, 3.936], [0.883, 6.995, 0.161], [8.248, 4.111, 1.448], [5.442, 2.297, 5.488], [5.375, 11.218, 0.082], [6.794, 9.55, 3.607], [6.629, 9.701, 6.001], [8.588, 7.128, 0.413], [5.332, 5.537, 4.253], [1.295, 0.516, 10.614], [8.63, 10.557, 6.863], [3.418, 8.718, 6.398], [5.722, 5.527, 11.811], [4.622, 1.037, 7.292], [11.888, 10.448, 1.786], [8.579, 3.784, 7.264], [11.412, 0.25, 0.215], [4.53, 10.8, 6.159], [1.567, 5.049, 1.881], [8.134, 6.796, 5.442], [2.936, 3.707, 0.385], [4.963, 5.512, 8.607], [10.672, 9.754, 9.707], [10.761, 3.149, 3.387], [3.812, 2.509, 3.822], [0.379, 8.063, 4.689], [4.068, 8.547, 11.074], [4.716, 4.481, 6.231], [0.729, 4.723, 4.023], [10.714, 4.86, 11.759], [2.49, 3.885, 5.359], [10.386, 11.444, 5.588], [4.619, 10.819, 3.73], [1.114, 8.762, 6.932], [10.352, 2.073, 1.25], [10.777, 5.605, 5.911], [6.29, 1.059, 9.15], [1.662, 5.149, 10.799], [10.726, 1.533, 7.898], [8.376, 5.842, 9.613], [3.017, 7.028, 1.371], [0.986, 2.74, 9.805], [9.452, 1.636, 4.959], [10.477, 6.09, 2.668], [5.912, 8.36, 0.74], [6.785, 7.808, 9.995], [5.942, 2.361, 0.341], [11.169, 7.581, 10.444], [9.485, 8.614, 8.072], [8.298, 4.482, 4.32], [1.185, 4.068, 7.342], [11.019, 4.326, 8.854], [10.984, 9.873, 3.924], [11.668, 7.266, 8.095], [5.912, 10.702, 9.813], [8.679, 2.677, 10.361], [2.86, 4.291, 9.044], [4.671, 7.81, 8.104], [9.014, 8.658, 3.617]]}}, "structure_relaxed_by_dft": {"cubic_cell_side_angstrom": 11.941, "positions_angstrom": {"C": [[0.006, 2.84, 8.185], [6.864, 2.948, 2.109], [9.458, 3.398, 0.142], [6.416, 5.856, 10.041], [7.321, 5.736, 0.927], [5.264, 8.859, 9.621], [4.563, 7.014, 0.149], [11.709, 5.466, 7.463], [9.121, 4.196, 9.034], [9.048, 5.068, 5.946], [9.186, 2.066, 6.817], [6.097, 8.189, 2.536], [8.088, 7.523, 8.656], [9.111, 7.387, 2.234], [4.765, 0.935, 0.7], [4.556, 9.647, 0.59], [7.46, 8.478, 11.639], [9.704, 6.384, 11.025], [4.809, 3.991, 0.572], [11.759, 5.736, 1.229], [11.505, 6.311, 4.367], [11.935, 4.277, 10.501], [11.537, 0.058, 7.036], [9.507, 1.13, 9.431], [9.495, 4.509, 2.893], [7.112, 5.91, 4.135], [6.903, 2.119, 10.694]], "H": [[11.568, 9.188, 1.033], [7.063, 3.786, 7.299], [1.417, 10.447, 1.966], [0.501, 0.507, 6.59], [9.204, 1.228, 1.809], [4.429, 6.738, 4.012], [1.64, 8.063, 3.88], [2.651, 8.592, 10.539]], "Si": [[9.645, 11.602, 10.698], [3.786, 0.648, 2.381], [4.21, 8.885, 2.401], [0.27, 10.647, 8.196], [7.644, 10.448, 11.5], [5.195, 3.905, 2.457], [6.866, 7.589, 7.197], [8.281, 0.733, 7.948], [2.881, 1.289, 0.328], [7.282, 6.725, 2.531], [7.374, 2.357, 3.919], [0.875, 6.992, 0.148], [8.244, 4.129, 1.446], [5.488, 2.431, 5.426], [5.412, 11.218, 0.134], [6.814, 9.556, 3.589], [6.645, 9.633, 5.992], [8.579, 7.126, 0.403], [5.304, 5.555, 4.216], [1.291, 0.518, 10.624], [8.629, 10.537, 6.846], [3.43, 8.655, 6.365], [5.704, 5.533, 11.81], [5.23, 0.873, 7.138], [11.874, 10.451, 1.782], [8.551, 3.788, 7.279], [11.403, 0.26, 0.222], [4.551, 10.742, 6.104], [1.562, 5.064, 1.901], [8.093, 6.807, 5.425], [2.907, 3.715, 0.436], [4.954, 5.542, 8.608], [10.667, 9.767, 9.72], [10.763, 3.145, 3.39], [3.782, 2.493, 3.813], [0.389, 8.071, 4.696], [4.051, 8.548, 11.062], [4.693, 4.549, 6.229], [0.742, 4.734, 4.03], [10.711, 4.855, 11.773], [2.483, 3.858, 5.377], [10.379, 11.451, 5.572], [4.672, 10.832, 3.688], [1.141, 8.736, 6.956], [10.328, 2.07, 1.26], [10.749, 5.62, 5.913], [6.274, 1.031, 9.282], [1.668, 5.132, 10.823], [10.704, 1.536, 7.897], [8.376, 5.843, 9.619], [3.005, 7.054, 1.369], [0.962, 2.733, 9.814], [9.45, 1.644, 4.949], [10.48, 6.099, 2.664], [5.907, 8.356, 0.743], [6.788, 7.817, 10.003], [5.934, 2.375, 0.376], [11.16, 7.571, 10.438], [9.508, 8.627, 8.056], [8.3, 4.489, 4.311], [1.197, 4.061, 7.358], [11.012, 4.329, 8.853], [10.992, 9.884, 3.922], [11.644, 7.27, 8.09], [5.938, 10.694, 9.857], [8.677, 2.696, 10.365], [2.844, 4.319, 9.054], [4.665, 7.831, 8.114], [9.03, 8.678, 3.586]]}}, "run_times": ["melt and quenches on learned NEPs in LAMMPS, and an anneal on PET-MAD-S 1.6, 6 runs (103 to 110 atoms): 5,748 to 7,747 s each on 4 vCPUs (AMD EPYC).", "r²SCAN+rVV10 relaxation in VASP, 6 runs (103 to 110 atoms): 467 to 1,154 s each on 16 vCPUs (AMD EPYC, Intel Xeon).", "r²SCAN response to a field in VASP, 2 runs (104 to 110 atoms): 906 to 966 s each on 16 vCPUs (AMD EPYC, Intel Xeon).", "r²SCAN+rVV10 force constants in VASP, 2 runs (104 to 110 atoms): 366 to 758 s each on 16 vCPUs (AMD EPYC).", "r²SCAN+rVV10 elastic constants in VASP, 6 runs (103 to 110 atoms): 1,080 to 2,404 s each on 16 vCPUs (AMD EPYC, Intel Xeon).", "HSE06 levels in VASP, 4 runs (103 to 110 atoms): 116 to 194 s each on 16 vCPUs (AMD EPYC).", "r²SCAN optical spectrum in VASP, 4 runs (103 to 110 atoms): 428 to 757 s each on 16 vCPUs (AMD EPYC).", "r²SCAN response to a field in VASP, with no result, 2 runs: 83 to 176 s each on 16 vCPUs (AMD EPYC)."]}